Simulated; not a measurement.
{"formula": "Fr4AlSbCl12", "space_group": "P4/mmm", "property": "electric field gradients and quadrupole couplings", "method": {"name": "r²SCAN+rVV10", "program": "dft", "known_error": "In our tests on 74 crystals, 83 quadrupole couplings of various elements lay typically 10% from the measured ones, and within 25% four times in five, though small ones can be far off."}, "notes": ["The gradients are for atoms at rest. Vzz is the tensor's principal value of largest size. A coupling is the size of eQVzz/h, for the isotope's tabulated quadrupole moment Q (Stone, IAEA, INDC(NDS)-0833, 2021). A site's number counts its element's sites in the structure's order.", "Spin–orbit coupling is left out, which can move the gradients at and beside Sb. In our tests it moved some heavy elements' by next to nothing, and Bi's in Bi₂Se₃ by over half.", "We haven't compared a gradient at Fr with measurement, so the known error doesn't cover it.", "The remaining notes are on the crystal's structure and ground state.", "Nearly all the compounds of Fr from which the hull is built are copies of like elements' compounds, so a missing competing phase is likelier than usual."], "caution": "The crystal's structure or ground state is in some doubt; see the notes after the results.", "values": {"sites": {"Fr": {"Vzz_1e21_V_per_m2": -9.23, "asymmetry": 0.4}, "Al": {"Vzz_1e21_V_per_m2": 0.14, "asymmetry": 0.0, "isotope": "27Al", "quadrupole_coupling_size_MHz": 0.495, "highest_NQR_line_MHz": 0.148}, "Sb": {"Vzz_1e21_V_per_m2": -0.31, "asymmetry": 0.0, "isotope": "121Sb", "quadrupole_coupling_size_MHz": 4.12, "highest_NQR_line_MHz": 1.24}, "Cl1": {"Vzz_1e21_V_per_m2": 10.0, "asymmetry": 0.0, "Vzz_axis": "along c (towards a neighbouring Al)", "isotope": "35Cl", "quadrupole_coupling_size_MHz": 19.8, "highest_NQR_line_MHz": 9.9}, "Cl2": {"Vzz_1e21_V_per_m2": 24.2, "asymmetry": 0.0, "Vzz_axis": "along c (towards a neighbouring Sb)", "isotope": "35Cl", "quadrupole_coupling_size_MHz": 47.8, "highest_NQR_line_MHz": 23.9}, "Cl3": {"Vzz_1e21_V_per_m2": 9.83, "asymmetry": 0.02, "Vzz_axis": "at right angles to c (towards a neighbouring Al)", "isotope": "35Cl", "quadrupole_coupling_size_MHz": 19.4, "highest_NQR_line_MHz": 9.71}, "Cl4": {"Vzz_1e21_V_per_m2": 24.1, "asymmetry": 0.02, "Vzz_axis": "at right angles to c (towards a neighbouring Sb)", "isotope": "35Cl", "quadrupole_coupling_size_MHz": 47.6, "highest_NQR_line_MHz": 23.8}}}, "structure": {"cell": {"a": 7.333, "c": 10.324}, "sites": [["Fr", "4i", 0, 0.5, 0.2292], ["Al", "1a", 0, 0, 0], ["Sb", "1d", 0.5, 0.5, 0.5], ["Cl", "2g", 0, 0, 0.2289], ["Cl", "2h", 0.5, 0.5, 0.2679], ["Cl", "4j", 0.2264, 0.2264, 0], ["Cl", "4k", 0.2688, 0.2688, 0.5]], "relaxed_in": "r²SCAN+rVV10", "starting_structure": "a guess, made by putting other elements into a known structure and scaling its cell"}, "ground_state": {"method": "r²SCAN+rVV10", "program": "dft", "energy_above_hull_meV_per_atom": 0, "magnetic_order": "none"}, "notes_on_the_results": {"notes": ["By Löwdin's projections, Cl1's p orbital along the axis of Vzz holds 1.75 electrons, and the two across it 1.94 each on average; Cl2's p orbital along the axis of Vzz holds 1.51 electrons, and the two across it 1.94 each on average; Cl4's p orbital along the axis of Vzz holds 1.52 electrons, and the two across it 1.94 each on average. These counts move charge from anions to cations, so they compare only between sites with like neighbours, and to about 0.03 electron. In our tests such counts followed large changes of a gradient, but not always those of about 10%.", "The remaining notes are on the crystal's structure and ground state.", "At its size, the gap in r²SCAN+rVV10 is typically 20 to 40% too narrow, by our tests, and can be under half the real one."]}, "run_times": {"this_property": ["r²SCAN+rVV10 single point with electric field gradients (18 atoms, 72 k-points): 79 s on 4 vCPUs (Intel Xeon).", "r²SCAN+rVV10 single point (18 atoms, 72 k-points): 2.0 min on 4 vCPUs (Intel Xeon).", "Together these used 13 vCPU-minutes."]}}